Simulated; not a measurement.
{"formula": "SrLa3In4", "space_group": "P4/mmm", "property": "plasma frequency and Fermi velocity", "method": {"name": "r²SCAN", "program": "The DFT code and BoltzTraP2 26.3.1", "known_error": "In our tests on 28 metals, its plasma frequencies missed the measured ones by 13% in the median and were mostly too high, most of all in the magnets Fe and FeSn, at 1.7 and 2.6 times the measured."}, "notes": ["BoltzTraP2 interpolated the bands from 9826 irreducible k-points. The sums over the Fermi surface are at 300 K, without spin–orbit coupling. The plasma frequency is Drude's, unscreened. All electrons are taken to have one mean free path λ, which isn't calculated. Correlations that make electrons heavier are left out."], "structure": {"cell": {"a": 5.61, "c": 8.005}, "sites": [["Sr", "1a", 0, 0, 0], ["La", "1b", 0, 0, 0.5], ["La", "1c", 0.5, 0.5, 0], ["La", "1d", 0.5, 0.5, 0.5], ["In", "4i", 0, 0.5, 0.2516]], "relaxed_in": "r²SCAN", "starting_structure": "a calculated one from the Alexandria database"}, "values": {"plasma_frequency_eV": 3.33, "rms_fermi_velocity_1e5_m_per_s": 4.66, "resistivity_times_mean_free_path_1e-16_ohm_m2": 23.2, "lowest_plasma_frequency_eV": 3.21, "highest_plasma_frequency_eV": 3.57, "resistivity_times_mean_free_path_along_best_axis_1e-16_ohm_m2": 21.0, "resistivity_times_mean_free_path_along_worst_axis_1e-16_ohm_m2": 24.6}, "ground_state": {"method": "r²SCAN", "program": "dft", "energy_above_hull_meV_per_atom": 31, "magnetic_order": "none"}, "notes_on_the_results": {"notes": ["The plasma frequency is 3.21 eV in the ab plane and 3.57 along c, with a root mean square of 3.33. On their own k-mesh, these sums have 0.62 states per eV and atom at the Fermi level.", "The resistivity times λ is 24.6 × 10⁻¹⁶ Ω m² in the ab plane and 21.0 along c, with a harmonic mean of 23.2."]}, "run_times": {"this_property": ["r²SCAN single point with band energies (8 atoms, 245 k-points, bands at 40 k-points): 17 s on 4 vCPUs (AMD EPYC).", "r²SCAN single point with band energies, 17 runs (8 atoms, 245 k-points): from 9 s (bands at 220 k-points) to 51 s (bands at 1,965 k-points) on 16 vCPUs (AMD EPYC), summing to 8.0 min.", "BoltzTraP2, band interpolation and Boltzmann transport, 5 runs (8 atoms, 8 bands): from 4 s (40 irreducible k-points) to 15 s (1,326 irreducible k-points) on 4 vCPUs (AMD EPYC), summing to 33 s.", "BoltzTraP2, band interpolation and Boltzmann transport, 2 runs (8 atoms, 8 bands): 75 s (3,600 irreducible k-points) and 8.7 min (9,826 irreducible k-points) on 32 vCPUs (AMD EPYC).", "Together these used 7.5 vCPU-hours."]}}